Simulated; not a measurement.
{"formula": "Os", "space_group": "P6_3/mmc", "property": "relaxed structure and ground state", "method": {"name": "r²SCAN+D4", "program": "dft", "in_general": "The crystal is relaxed with density functional theory in a plane-wave PAW code, using r²SCAN+D4, with spin. That is r²SCAN, a meta-GGA functional, with the D4 correction for dispersion forces. DFT starts from a learned potential's guess (PET-MAD or PET-OMat) where that lies near the starting structure, and from the starting structure too where the guess goes far. A few collinear magnetic orders are tried wherever a moment survives, and the relaxation keeps the starting symmetry unless such an order lowers it. All this is at 0 K, for perfectly ordered crystals, without zero-point energy, spin–orbit coupling or a Hubbard U. D4 adds an attraction between pairs of atoms, whose strength goes by their elements, their numbers of neighbours and their estimated charges, and a term for triples. For many elements the pairs' strength can change abruptly with the number of neighbours, which put steps of up to 40 meV per atom in the energies of their measured crystals as we scaled the cells. Such steps turned up with Be, Na, Mg, K, Ca, Cr, Mn, Fe, Co, Ni, Rb, Sr, Tc, Ru, Pd, In, Sn, Cs, Ba, Eu, Re, Os, Tl and Pb, though seldom with some of them. Smaller ones, of up to about 7 meV per atom, also turned up with some of the other elements, most often Mo and W."}, "notes": ["The dispersion term of r²SCAN+D4 can change abruptly with an atom's number of neighbours. As we scaled measured crystals' cells, this put steps of up to 13 meV per atom in the energies of some with Os. We didn't check this crystal or its elements' references for such a step. One could make its cell and energy wrong."], "structure": {"cell": {"a": 2.733, "c": 4.311}, "sites": [["Os", "2c", "1/3", "2/3", 0.25]], "relaxed_in": "r²SCAN+D4", "starting_structure": "a measured one from the Crystallography Open Database", "before_relaxation": {"space_group": "P6_3/mmc", "cell": {"a": 2.734, "c": 4.32}, "sites": [["Os", "2c", "1/3", "2/3", 0.25]]}}, "values": {"volume_Å3_per_atom": 13.95, "density_g_per_cm3": 22.65, "formation_energy_eV_per_atom": 0.0, "band_gap_eV": 0.0, "magnetic_order": "none"}, "measured": ["Measured at an unlisted temperature: a = 2.734 Å and c = 4.320 Å (Zapiski Vserossijskogo Mineralogicheskogo Obshchestva 127, 41, 1998; COD 9017843). The relaxed volume is 0.3% smaller."], "notes_on_the_results": {"notes": ["Relaxed Os: space group P6_3/mmc, 2 atoms in the primitive cell, 13.95 Å³ per atom, 22.65 g/cm³", "Neighbours: Os has 12 Os (6 at 2.67 and 6 at 2.73 Å) [anticuboctahedron].", "Formation energy: 0.000 eV per atom, from hcp Os (space group P6_3/mmc).", "Magnetism: no moments. No lower state came from starting with parallel spins.", "Band gap (r²SCAN+D4): none, so it is a metal. The density of states at the Fermi level, averaged over about 0.1 eV, is 0.58 per eV per atom."]}, "run_times": {"this_calculation": ["r²SCAN+D4 single point, 3 runs (2 atoms): from 4 s (2,250 k-points, light settings) to 16 s (2,250 k-points, spin-polarised, light settings) on 4 vCPUs (Intel Xeon), summing to 26 s.", "r²SCAN+D4 relaxation, 2 runs (2 atoms): 25 s (3,888 k-points, 5 steps) and 36 s (9,216 k-points, 4 steps) on 4 vCPUs (Intel Xeon).", "r²SCAN+D4 single point with band energies (2 atoms, 1,764 k-points, bands at 502 k-points): 7 s on 4 vCPUs (Intel Xeon).", "Together these used 6.3 vCPU-minutes."]}}